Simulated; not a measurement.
{"formula": "MnNbS4", "space_group": "P2/m", "property": "magnetic ground state among collinear orders", "method": {"name": "r²SCAN+rVV10", "program": "dft", "known_error": "On metals of V to Ni other than oxides and halides in our tests, it told rightly whether a magnet has a net moment or is an antiferromagnet in 82 of 96, made strong magnets' net moments 14% too large on average, and gave moments to 13 of 22 that have no magnetic order. Its competing phases and elements may have used any of our builds. Put on one zero, their energies agreed within 0.13 meV per atom in nine of ten, but about one magnetic run in fifty ended in another state."}, "notes": ["The moments are spins alone, and a site's is that within a sphere whose radius is about 0.4 of its atom's shortest bond.", "A label such as S1 counts that element's sites, in the structure's order.", "The polarisation is averaged over about 0.1 eV.", "Moments that are too large can reverse the polarisation's sign, as they do in iron.", "In our tests, without rVV10, r²SCAN made most magnetic metals' net moments too large, a few by over half. A weak moment can be several times too large, and even a large one may not be real.", "Without a U, r²SCAN+rVV10 can turn an insulating sulfide or selenide with moments into a metal, as r²SCAN did GaV₄S₈ in our tests, though most such metals had no gap in HSE06 either."], "caution": "Some of these results are doubtful; see the notes after them.", "values": {"magnetic_order": "ferromagnetic", "kind_of_order_is_decided_in_this_method": true, "net_moment_μB_per_formula_unit": 3.75, "magnetisation_T": 0.37, "site_moments_μB": {"Mn": 3.39, "Nb": 0.22, "S1": -0.04, "S2": -0.05}, "spin_polarisation_at_fermi_level_percent": 35, "list_of_orders": [{"order": "parallel spins", "energy_meV_per_magnetic_atom": 0}, {"order": "spins opposed in none of the Mn–Mn pairs at 3.43 Å, none at 5.92 Å and all at 6.15 Å", "energy_meV_per_magnetic_atom": 10.6}, {"order": "spins opposed in all of the Mn–Mn pairs at 3.43 Å, all at 5.92 Å and all at 6.15 Å", "energy_meV_per_magnetic_atom": 24}, {"order": "spins opposed in none of the Mn–Mn pairs at 3.43 Å, half at 5.92 Å and none at 6.15 Å", "energy_meV_per_magnetic_atom": 25}]}, "structure": {"cell": {"a": 5.923, "b": 3.436, "c": 6.152, "beta": 107.84}, "sites": [["Mn", "1a", 0, 0, 0], ["Nb", "1e", 0.5, 0.5, 0], ["S", "2m", 0.2433, 0, 0.756], ["S", "2n", 0.2391, 0.5, 0.2367]], "relaxed_in": "r²SCAN+rVV10", "starting_structure": "a calculated one from the Alexandria database"}, "ground_state": {"method": "r²SCAN+rVV10", "program": "dft", "energy_above_hull_meV_per_atom": 81}, "notes_on_the_results": {"notes": ["By their coarse meshes of k-points, the list's energies can be several meV off.", "This is the lowest state found from 14 collinear starts. The list's distances and energies, per Mn, are from rougher runs with fewer k-points, on the structure relaxed from parallel spins. With the two compared states relaxed and with the full k-points, the best other state lies 7.2 meV per Mn higher. The list leaves out further states, from +32 up."]}}